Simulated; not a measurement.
{"formula": "RbNaBeCl4", "space_group": "P2_1/m", "property": "effective masses", "method": {"name": "r²SCAN+rVV10 without spin–orbit coupling or phonons, as the bare bands' conductivity masses, averaged over each edge's carriers at 300 K", "program": "The DFT code and BoltzTraP2 26.3.1", "known_error": "We have no test on bands as narrow as its holes', whose masses depend strongly on the functional, and whose real carriers often hop as small polarons, while in our tests the electrons' masses of 12 semiconductors were 8% off HSE06's."}, "notes": ["A carrier's mass is the harmonic mean over directions.", "The distance to the next band is the least at one k-point, among the states within 0.1 eV of the edge.", "The remaining notes are on the crystal's structure and ground state.", "The gap of a halide in r²SCAN+rVV10 is typically 25 to 35% too narrow, by our tests."], "values": {"electron_mass_mₑ": 0.43, "electron_masses_by_direction_mₑ": {"at 17° from c": 0.41, "at 17° from the normal to the bc plane": 0.43, "along b": 0.44}, "electron_density_of_states_mass_mₑ": 0.42, "effective_density_of_conduction_states_at_300_K_per_cm3": 6.9e+18, "conduction_bottom_at": "Γ", "distance_to_the_next_conduction_band_eV": 1.45, "hole_mass_mₑ": 3.9, "hole_masses_by_direction_mₑ": {"along b": 1.4, "at 6° from [101]": 17, "at 14° from [10−1]": 50}, "hole_density_of_states_mass_mₑ": 5.9, "effective_density_of_valence_states_at_300_K_per_cm3": 3.6e+20, "valence_top_at": "Γ", "distance_to_the_next_valence_band_eV": 0.13}, "structure": {"cell": {"a": 6.199, "b": 6.727, "c": 8.69, "beta": 109.93}, "sites": [["Rb", "2e", 0.2134, 0.25, 0.4246], ["Na", "2e", 0.2839, 0.25, 0.9559], ["Be", "2e", 0.6998, 0.25, 0.8144], ["Cl", "2e", 0.8829, 0.25, 0.6594], ["Cl", "2e", 0.9048, 0.25, 0.0492], ["Cl", "4f", 0.5092, 0.508, 0.2285]], "relaxed_in": "r²SCAN+rVV10", "starting_structure": "a calculated one from the Alexandria database"}, "ground_state": {"method": "r²SCAN+rVV10", "program": "dft", "energy_above_hull_meV_per_atom": 5, "magnetic_order": "none"}, "run_times": {"this_property": ["r²SCAN+rVV10 single point with band energies, 6 runs (14 atoms, 30 k-points): from 9 s (bands at 50 k-points) to 27 s (bands at 48 k-points) on 16 vCPUs (Intel Xeon), summing to 2.0 min.", "BoltzTraP2, band interpolation and Boltzmann transport (14 atoms, 7 bands, 488 irreducible k-points): 15 s on 4 vCPUs (AMD EPYC).", "Together these used 34 vCPU-minutes."]}}